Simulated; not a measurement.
{"formula": "AlP", "space_group": "F-43m", "property": "a dopant's or impurity's charge states, levels and formation energy", "of": {"defect": "Ni on Al's site"}, "series": ["Guests on Al's site in AlP (F-43m)", "Ni on Al's site in different crystals"], "results": {"r²SCAN": {"method": {"name": "r²SCAN supercell at one k-point, searched from several starting structures in PBEsol, corrected for its size, and set against HSE06's band edges, with the energies of the states that are stable or nearly so from a larger supercell of 128 atoms", "program": "VASP 6.6.1 for the supercells and the alignment of the band edges, and our DFT code for the host's permittivities, gap in HSE06 and competing phases, with our own scripts for the search, the relaxations and the size correction", "known_error": "As it's run here, against 45 measured levels of 3d metals on a site (19 in Si or Ge), this method was 0.21 eV off on average, or 17% of the gap (101% at worst), and mostly too high, where guessing mid-gap is 24% off. Any that it didn't find in the gap (8) count as at its edge. That missed our pass mark, since it often mistook the change from one guest to another. As it's run here, 30 levels of 3d metals were 0.19 eV from measured ones on average, or 22% of their mean depth, and mostly too high. Any that it didn't find in the gap (1) count as at its edge. The tests of the method as it's run here weren't blind: the calculation, and our rules for which values count, were refined after results on those cases had been seen, though nothing was fitted to them. With earlier builds and no larger supercell, a blind test passed our mark on 28 levels of Ti to Cu, nearly all in tetrahedral semiconductors, whose depths were 0.18 eV from measured ones on average (21% of the mean depth), though both in gaps of over 3.5 eV were 0.8 eV too high. Formation energies were checked only for 8 interstitial 3d metals in Si, and were 0.43 eV (16%) from measured ones on average, and mostly too low.", "formation_energies": "They are VASP's, all lowered by 0.03 eV, which is our DFT code's difference from it on single points at a charge of 0, each with its own elements. That is because VASP's PAW files here are lighter."}, "values": {"host_band_gap_in_HSE06_eV": 2.28, "stable_charges": [0, -1], "further_charges_may_be_stable": true, "transition_levels": [{"charges": "0/-1", "above_valence_band_eV": 1.15, "below_conduction_band_eV": 1.14}], "formation_energy_with_fermi_level_at_valence_band_top_eV": {"0": 1.93, "-1": 3.08, "-2": 5.4, "-3": 8.58}, "formation_energy_with_fermi_level_in_mid_gap_eV": 1.93, "growth_for_these_energies": {"favours_the_defect": "most", "chemical_potentials_from_elements_at_0_K_eV": {"Ni": -0.66, "Al": -1.19}, "in_equilibrium_with": ["solid NiP₂ from the Materials Project", "solid Ni₅P₄ from the Materials Project"]}, "unpaired_electrons": {"0": 3, "-1": 2}}, "bader_charges": {"method": "Bader's partition of r²SCAN's density in our DFT code, on VASP's structures and spins, in units of e. They are usually much smaller than formal charges.", "by_the_cell's_charge": {"+2": {"guest": 0.35, "atom_that_it_replaces": 2.21, "nearest_neighbours": [{"element": "P", "count": 4, "mean_charge": -1.52, "in_the_perfect_crystal": -2.21}]}, "0": {"guest": 0.49, "atom_that_it_replaces": 2.21, "nearest_neighbours": [{"element": "P", "count": 4, "mean_charge": -1.78, "in_the_perfect_crystal": -2.21}]}, "−1": {"guest": 0.46, "atom_that_it_replaces": 2.21, "nearest_neighbours": [{"element": "P", "count": 4, "mean_charge": -1.91, "in_the_perfect_crystal": -2.21}]}}}, "second_code": {"method": "Our DFT code repeated the stable states in r²SCAN as single points on VASP's structures and spins, with its own PAW files and its own energies of the elements. It then searched each for a lower electronic state, with the spin free and the atoms held. The structures, the band edges, any change in a larger supercell and any hydrogen-like estimate are taken from the first calculation, so those aren't checked.", "levels_above_valence_band": {"(0/−1)": {"VASP_eV": 1.15, "dft_eV": 1.13, "difference_as_percent_of_the_gap": -0.6}}, "formation_energy_from_the_elements_in_mid_gap": {"VASP_eV": 2.49, "dft_eV": 2.46, "difference_as_percent": -1.2}, "search_by_charge": {"+2": "It found no state more than 0.05 eV lower.", "0": "It found no state more than 0.05 eV lower.", "−1": "It found no state more than 0.05 eV lower."}}}, "HSE06": {"method": {"name": "HSE06 supercell at one k-point, with the atoms relaxed from where r²SCAN left them after a search in PBEsol, and corrected for its size, with r²SCAN's changes of energy in a larger supercell of 128 atoms", "program": "Our DFT code, after the semilocal runs in VASP 6.6.1, with our own scripts for the search, the relaxations and the size correction", "known_error": "As it's run here, against 45 measured levels of 3d metals on a site (19 in Si or Ge), this method was 0.18 eV off on average, or 16% of the gap (101% at worst), where guessing mid-gap is 24% off. Any that it didn't find in the gap (7) count as at its edge. That missed our pass mark, since it often mistook the change from one guest to another. As it's run here, 30 levels of 3d metals were 0.18 eV from measured ones on average, or 21% of their mean depth. Any that it didn't find in the gap (5) count as at its edge. The tests of the method as it's run here weren't blind: the calculation, and our rules for which values count, were refined after results on those cases had been seen, though nothing was fitted to them."}, "values": {"host_band_gap_eV": 2.28, "stable_charges": [0, -1], "transition_levels": [{"charges": "0/-1", "above_valence_band_eV": 0.78, "below_conduction_band_eV": 1.5}], "capture_of_a_carrier": {"charge_before": 0, "captures": "electron", "zero_phonon_line_eV": 1.5, "relaxation_energy_eV": 0.24, "mean_phonon_energy_meV": 40, "huang_rhys_factor": 5.9, "classical_barrier_to_nonradiative_capture_eV": 1.69, "emission_peak_if_radiative_eV": 1.27, "emission_width_at_300_K_eV": 0.29}}}, "DD-RSH-CAM": {"method": {"name": "DD-RSH-CAM supercell at one k-point, with the atoms relaxed from where r²SCAN left them after a search in PBEsol, and corrected for its size, with r²SCAN's changes of energy in a larger supercell of 128 atoms", "program": "Our DFT code, after the semilocal runs in VASP 6.6.1, with our own scripts for the search, the relaxations and the size correction", "known_error": "As it's run here, against 42 measured levels of 3d metals on a site (19 in Si or Ge), this method was 0.23 eV off on average, or 19% of the gap (89% at worst), where guessing mid-gap is 24% off. Any that it didn't find in the gap (7) count as at its edge. That missed our pass mark, since it often mistook the change from one guest to another. It gave no value for 3 more. As it's run here, 27 levels of 3d metals were 0.44 eV from measured ones on average, or 51% of their mean depth. We count that as a miss. Any that it didn't find in the gap (7) count as at its edge. It gave no value for 3 more, which may be the harder ones. The tests of the method as it's run here weren't blind: the calculation, and our rules for which values count, were refined after results on those cases had been seen, though nothing was fitted to them."}, "values": {"stable_charges": null, "transition_levels": null}}}, "formation_energy_from_the_elements_in_mid_gap": {"about": "The guest comes from its element at 0 K, and any atom that it replaces returns to its own, so no compound limits their chemical potentials. The Fermi level is in the middle of HSE06's gap, and each method has its own lowest charge there. The elements have r²SCAN's structures and magnetic orders in each method, but for weak moments and moves worth under 0.05 eV, and any change that r²SCAN found in a larger supercell is added in each. Unless it's noted otherwise, the r²SCAN and rev-vdW-DF2 values are VASP's, shifted by our DFT code's difference from it on single points in r²SCAN. The HSE06 value comes from the same code and supercells as its levels, with no dispersion forces. The rev-vdW-DF2 value comes from single points in VASP on r²SCAN's structures and spins, at each charge within 0.5 eV of the lowest in r²SCAN. HSE06's and rev-vdW-DF2's formation energies haven't been checked against measurements. The charge in mid-gap is 0 in r²SCAN, −1 in HSE06, 0 in rev-vdW-DF2. HSE06's value rests on elemental Ni, and a hybrid is poorly suited to a magnetic metal.", "r²SCAN": {"program": "VASP, shifted towards our DFT code", "charge": 0, "energy_eV": 2.46}, "HSE06": {"program": "our DFT code", "charge": -1, "energy_eV": 1.96, "by_charge_with_fermi_level_at_valence_band_top_eV": {"0": 2.33, "−1": 3.1}}, "rev-vdW-DF2": {"program": "VASP, shifted towards our DFT code", "charge": 0, "energy_eV": 2.51}, "agreement": {"on_the_sign": "they agree", "spread_eV": 0.55, "spread_as_percent_of_the_mean_size": 24}}, "explaining_quantities": {"about": "These are for the first supercell, and the charges that came out stable, except those whose energy is only an estimate. Each functional relaxes from the last one's structure, and stops once it's predicted to gain under 8 meV more (16 in r²SCAN, after its first step), so distances may be a few hundredths of an Å off its own minimum, or still the last one's. One k-point can split bonds that should be equal, by as much as 6% for a soft centre in a narrow gap, and so a splitting of that size doesn't show a real distortion. A guest's move off its site may be false too. Orbitals are Kohn–Sham ones at the supercell's one k-point, which misses the band edges, and count from that functional's own valence-band top with no correction for the cell's charge, so they aren't transition levels. The nearest atoms needn't all be bonded.", "host_band_edges_on_r²SCAN's_structure_with_the_mean_potentials_aligned": {"r²SCAN": {"valence_band_top_eV": 0.0, "conduction_band_bottom_eV": 1.93}, "HSE06": {"valence_band_top_eV": -0.3, "conduction_band_bottom_eV": 1.98}}, "host_static_permittivity_in_r²SCAN_principal_values": [9.5, 9.5, 9.5], "r²SCAN": {"moments_and_shares": "within VASP's atomic spheres", "nearest_atoms_of_the_replaced_atom_Å": {"P": [2.37, 2.37, 2.37, 2.37]}, "by_charge": {"+2": {"is_settled": false, "nearest_atoms_Å": {"P": [2.23, 2.23, 2.25, 2.25]}, "guest_off_its_site_Å": 0.0, "largest_move_of_a_host_atom_Å": 0.16, "the_cell's_moment_μB": 1, "moment_on_the_guest_μB": 0.58, "highest_filled_orbital": {"eV": -0.25, "percent_on_the_guest": 14}, "lowest_empty_orbital": {"eV": 0.11, "percent_on_the_guest": 38}}, "0": {"nearest_atoms_Å": {"P": [2.29, 2.29, 2.29, 2.29]}, "guest_off_its_site_Å": 0.03, "largest_move_of_a_host_atom_Å": 0.11, "the_cell's_moment_μB": 3, "moment_on_the_guest_μB": 1.34, "highest_filled_orbital": {"eV": 0.2, "percent_on_the_guest": 21}, "lowest_empty_orbital": {"eV": 0.78, "percent_on_the_guest": 72}}, "-1": {"nearest_atoms_Å": {"P": [2.27, 2.28, 2.31, 2.31]}, "guest_off_its_site_Å": 0.12, "largest_move_of_a_host_atom_Å": 0.13, "the_cell's_moment_μB": 2, "moment_on_the_guest_μB": 1.2, "highest_filled_orbital": {"eV": 0.5, "percent_on_the_guest": 66}, "lowest_empty_orbital": {"eV": 1.5, "percent_on_the_guest": 79}}}}, "HSE06": {"moments_and_shares": "Hirshfeld's and Voronoi's, in our DFT code", "nearest_atoms_of_the_replaced_atom_Å": {"P": [2.37, 2.37, 2.37, 2.37]}, "by_charge": {"0": {"nearest_atoms_Å": {"P": [2.3, 2.31, 2.31, 2.31]}, "guest_off_its_site_Å": 0.05, "largest_move_of_a_host_atom_Å": 0.1, "the_cell's_moment_μB": 3, "moment_on_the_guest_μB": 1.59, "highest_filled_orbital": {"eV": 0.02, "percent_on_the_guest": 5}, "lowest_empty_orbital": {"eV": 1.26, "percent_on_the_guest": 34}}, "-1": {"nearest_atoms_Å": {"P": [2.31, 2.32, 2.34, 2.34]}, "guest_off_its_site_Å": 0.12, "largest_move_of_a_host_atom_Å": 0.1, "the_cell's_moment_μB": 2, "moment_on_the_guest_μB": 1.49, "highest_filled_orbital": {"eV": 0.2, "percent_on_the_guest": 8}, "lowest_empty_orbital": {"eV": 2.47, "percent_on_the_guest": 57}}}}, "DD-RSH-CAM": {"moments_and_shares": "Hirshfeld's and Voronoi's, in our DFT code", "nearest_atoms_of_the_replaced_atom_Å": {"P": [2.37, 2.37, 2.37, 2.37]}, "by_charge": {"+1": {"is_settled": false, "nearest_atoms_Å": {"P": [2.37, 2.37, 2.44, 2.46]}, "guest_off_its_site_Å": 0.07, "largest_move_of_a_host_atom_Å": 0.16, "the_cell's_moment_μB": 2, "moment_on_the_guest_μB": 1.89, "highest_filled_orbital": {"eV": -0.24, "percent_on_the_guest": 6}, "lowest_empty_orbital": {"eV": 0.56, "percent_on_the_guest": 4}}, "0": {"is_settled": false, "nearest_atoms_Å": {"P": [2.38, 2.38, 2.44, 2.44]}, "guest_off_its_site_Å": 0.06, "largest_move_of_a_host_atom_Å": 0.1, "the_cell's_moment_μB": 3, "moment_on_the_guest_μB": 1.94, "highest_filled_orbital": {"eV": -0.05, "percent_on_the_guest": 2}, "lowest_empty_orbital": {"eV": 0.87, "percent_on_the_guest": 10}}, "-1": {"is_settled": false, "nearest_atoms_Å": {"P": [2.39, 2.39, 2.4, 2.4]}, "guest_off_its_site_Å": 0.1, "largest_move_of_a_host_atom_Å": 0.09, "the_cell's_moment_μB": 2, "moment_on_the_guest_μB": 1.85, "highest_filled_orbital": {"eV": 0.12, "percent_on_the_guest": 5}, "lowest_empty_orbital": {"eV": 3.15, "percent_on_the_guest": 2}}}}}, "structure": {"host": {"relaxed_in": "r²SCAN", "relaxed_by": "our DFT code", "cell": {"a": 5.478}, "sites": [["Al", "4a", 0, 0, 0], ["P", "4c", 0.25, 0.25, 0.25]], "starting_structure": "a measured one from the Crystallography Open Database"}, "defect_in_r²SCAN": {"supercell_vectors_Å": [[-8.218, 0.0, 8.218], [0.0, 8.218, 8.218], [-8.218, 8.218, 0.0]], "the_16_nearest_atoms_from_the_guest_by_charge_Å": {"+2, not settled": [["P", 1.31, 1.24, 1.32], ["P", -1.31, 1.25, -1.31], ["P", 1.32, -1.28, -1.3], ["P", -1.3, -1.28, 1.32], ["Al", -2.74, -2.71, -0.04], ["Al", -0.04, -2.71, -2.74], ["Al", 2.74, 2.72, -0.04], ["Al", 0.03, 2.73, -2.74], ["Al", -0.04, 2.72, 2.74], ["Al", -2.74, 2.73, 0.03], ["Al", 2.75, -2.71, 0.05], ["Al", 0.04, -2.71, 2.76], ["Al", 2.75, 0.07, -2.75], ["Al", -2.75, 0.07, 2.76], ["Al", -2.76, -0.01, -2.76], ["Al", 2.76, -0.03, 2.77]], "0": [["P", -1.31, 1.34, -1.31], ["P", 1.31, 1.34, 1.31], ["P", 1.33, -1.3, -1.34], ["P", -1.34, -1.3, 1.33], ["Al", 0.0, -2.7, 2.73], ["Al", 2.73, -2.7, 0.0], ["Al", -0.01, -2.7, -2.74], ["Al", -2.74, -2.7, -0.01], ["Al", 2.72, 0.03, 2.72], ["Al", -2.73, 0.03, -2.72], ["Al", 2.73, 0.04, -2.73], ["Al", -2.74, 0.04, 2.73], ["Al", -0.01, 2.75, 2.72], ["Al", 2.72, 2.75, -0.01], ["Al", 0.0, 2.75, -2.72], ["Al", -2.72, 2.75, 0.01]], "-1": [["P", 1.37, 1.18, 1.37], ["P", -1.37, 1.2, -1.37], ["P", -1.29, -1.41, 1.31], ["P", 1.31, -1.41, -1.29], ["Al", -2.72, 2.59, -0.03], ["Al", -0.02, 2.59, -2.72], ["Al", 0.04, 2.59, 2.73], ["Al", 2.73, 2.59, 0.03], ["Al", -2.7, -0.12, 2.72], ["Al", 2.72, -0.12, -2.7], ["Al", -2.74, -0.1, -2.74], ["Al", 2.75, -0.1, 2.75], ["Al", -2.7, -2.81, 0.02], ["Al", 0.03, -2.81, -2.7], ["Al", -0.01, -2.81, 2.72], ["Al", 2.72, -2.81, -0.01]]}}}, "notes": {"on all the methods": ["Charges from +3 to −3 were calculated, in a supercell of 54 atoms whose images lie 11.6 Å apart. There, at one mean-value k-point, away from Γ, VASP relaxed 52 defect structures with PBEsol, and then, with r²SCAN, the best at each charge that the defect held. A relaxation stops, often at its first step in the second functional, once it is predicted to gain under 4 meV more in the first or 8 meV in the second (16 after its first step), and that gain is counted. One that runs out of steps may have up to 50 meV left. The size correction (after Kumagai and Oba) uses a static permittivity of 9.5. Of the structures in PBEsol, 20 began from random distortions, at charges of +2, +1, 0, −1 and −2. Where PBEsol left other forms near the best there, the lowest few were relaxed in r²SCAN too. That stage found no clearly lower state that is counted.", "Every value leaves out spin–orbit coupling, which in r²SCAN narrows the host's gap by 0.02 eV (1%).", "The host was relaxed with its symmetry kept. On a coarser k-mesh that both codes took, VASP's gap with the supercell's PAW files differs from our DFT code's in HSE06 by +0.004 eV (+0.2%), and in DD-RSH-CAM by +0.014 eV (+0.6%).", "DD-RSH-CAM's share of exact exchange comes from the electronic permittivity in r²SCAN, and wasn't made self-consistent. Fitted to the screening in the random-phase approximation on r²SCAN's bands, its inverse range is 1.23 Å⁻¹.", "The search can still miss a lower structure. In 91 settled defects of a random sample, twelve further random starting structures at each charge that they held lowered the least energy at some Fermi level by over 0.1 eV in 11, in r²SCAN's first supercell. The median of those falls was 0.4 eV (17% of the gap), and the largest 1.9 eV. Counting unstable charges too, 27 of 424 states fell by over 0.1 eV. This record's values include no such further random structures.", "To scale any error here, 0.1 eV is 4.4% of this crystal's gap in HSE06. The tests and other runs of ours that the methods' notes cite mostly used earlier builds of the programs."], "on r²SCAN": ["Aligned by the mean electrostatic potential, HSE06's valence-band top lies 0.30 eV below r²SCAN's, and its conduction-band bottom 0.05 eV above r²SCAN's, whose gap is 1.93 eV with the supercell's settings. Unless it is said below, a deep level stays put while those edges move, so its depth changes by that edge's shift.", "With r²SCAN, VASP also relaxed the states that are stable or nearly so in a larger supercell, of 128 atoms whose images lie 15.5 Å apart, and corrected them likewise. That changed their energies by −0.04 eV at +2, +0.05 eV at +1, −0.01 eV at 0, +0.05 eV at −1 and +0.04 eV at −2. The results include those changes, while the structures and the relaxation that follows a capture are the first cell's. Any other charge takes the change of the nearest one that was repeated. Counting from the valence-band top, the first cell alone gave (+2/0) at 0.11 eV; (0/−1) at 1.08 eV. Not all of that is settled.", "It isn't clear whether one of its orbitals shifts with a band edge from r²SCAN to HSE06, which leaves its donor level (between 1.97 and 2.28 eV below the conduction-band bottom) unsettled.", "At a charge of −1, with two unpaired electrons and 78% of the atoms' spin on one Ni, it has 4 P at 2.27 to 2.31 Å, where Al had 4 P at 2.37 Å. At a charge of 0, with three unpaired electrons and 65% of the atoms' spin on one Ni, it has 4 P at 2.29 Å, where Al had 4 P at 2.37 Å. At a charge of +2, with one unpaired electron and 69% of the atoms' spin on one Ni, it has 4 P at 2.24 Å, where Al had 4 P at 2.37 Å.", "The atoms then move, by 1.7 amu^½ Å in mass-weighted distance, and give 0.20 eV to phonons, so the emission peaks at 0.95 eV. Of that relaxation, 0.05 eV is the correction for the cell's size, mostly for the ions' polarisation beyond it. The motion and its forces are only those within the cell. By the forces that set off that motion, the phonons' mean energy is 37 meV, and so the Huang–Rhys factor is 5.3. That makes the band 0.20 eV wide at half its height in the cold, and 0.26 eV at 300 K. The two states' parabolas cross 1.2 eV up, which is the classical barrier to capture without light. Any error in HSE06's gap passes into these energies. Stiff modes rule the phonons' mean energy, so the Huang–Rhys factor is a lower bound. This isn't the light of a transition within Ni's own d or f shells, which wasn't calculated. In our tests of an earlier version of this method in GaN, emission peaks were 0.15 to 0.9 eV too low, or 4 to 26% of its gap.", "Where Ni has a partly filled d or f shell, its levels are less sure, since r²SCAN misplaces such a shell.", "The energy at a charge of +2 turns on whether one of its orbitals shifts with a band edge from r²SCAN to HSE06, so neither that nor its levels are settled. The charge +1 misses being stable by 0.10 eV. But its hole is taken to move with the valence-band top from r²SCAN to HSE06, which adds 0.30 eV, while those at +2 aren't, in much the same structure. So it may be stable, and its energy and levels aren't settled. Whether a charge more positive than 0 is stable isn't known, since that turns on an energy that this method can't give.", "These numbers aren't settled, and are only for information. With the Fermi level at the valence-band top, the formation energy came out at 2.35 eV at a charge of +3, 1.69 eV at +2 and 1.92 eV at +1. Counted from the valence-band top, the runs put the level (+2/0) at 0.12 eV.", "The size correction reaches 1.9 eV in the first supercell, so the energy at a charge of −3 is less sure.", "The chemical potentials rest on energies at 0 K in r²SCAN, by our DFT code, of the elements, the host and any competing phases, each relaxed within its symmetry and searched for lower magnetic states in small cells. Those phases were picked from lists of known and predicted crystals by earlier calculations and learned potentials' estimates, so one may have been missed. Unmeasured cells that seem to be only the host with a little of the guest weren't counted.", "Only the nearest neighbours are listed, so longer bonds may be left out."], "on HSE06": ["Our DFT code then relaxed the perfect cell and nine of the defect's structures in HSE06, on the same lattice. The perfect cell's atoms hardly moved. The valence-band top is the perfect cell's highest level, moved by HSE06's step from its k-point to the true top, and the gap of 2.3 eV is HSE06's by our DFT code.", "At each structure's end our DFT code searched for a lower electronic state, with the net spin free. The atoms were held in that search, so it can miss a state that is lower only once they have moved. For the states that count it found none more than 0.03 eV lower.", "With r²SCAN, VASP also relaxed the states that are stable or nearly so in a larger supercell, of 128 atoms whose images lie 15.5 Å apart, and corrected them likewise. That changed their energies by −0.04 eV at +2, +0.05 eV at +1, −0.01 eV at 0, +0.05 eV at −1 and +0.04 eV at −2. HSE06 wasn't run in that cell, and its energies at those charges are given the same changes. Any other charge takes the change of the nearest one that was repeated.", "As the Fermi level rises through the gap, the defect's charge goes from 0 to −1. (0/−1) lies 0.78 eV above the valence-band top and 1.50 eV below the conduction-band bottom. No positive state was found to be stable in the gap (though the crossing (+1/0) lies only 0.02 eV inside the valence band).", "Not all of that study's levels are settled.", "At a charge of −1, with two unpaired electrons and 74% of the atoms' spin on one Ni, it has 4 P at 2.31 to 2.34 Å, where Al had 4 P at 2.37 Å. At a charge of 0, with three unpaired electrons and 53% of the atoms' spin on one Ni, it has 4 P at 2.31 Å, where Al had 4 P at 2.37 Å.", "The defect's own relaxation in HSE06 gained 0.02 eV at +3, 0.03 eV at +2, 0.02 eV at +1, 0.02 eV at 0, 0.04 eV at −1, 0.05 eV at −2 and 0.00 eV at −3.", "At a charge of 0 the defect can capture an electron from the conduction-band bottom, which frees 1.50 eV. The atoms then move, by 1.5 amu^½ Å in mass-weighted distance, and give 0.24 eV to phonons, so the emission peaks at 1.27 eV. Of that relaxation, 0.05 eV is the correction for the cell's size, mostly for the ions' polarisation beyond it. The motion and its forces are only those within the cell. By the forces that set off that motion, the phonons' mean energy is 40 meV, and so the Huang–Rhys factor is 5.9. That makes the band 0.23 eV wide at half its height in the cold, and 0.29 eV at 300 K. The two states' parabolas cross 1.7 eV up, which is the classical barrier to capture without light. Any error in HSE06's gap passes into these energies. Stiff modes rule the phonons' mean energy, so the Huang–Rhys factor is a lower bound. This isn't the light of a transition within Ni's own d or f shells, which wasn't calculated. This hybrid's light, as it's calculated here, wasn't checked against measurement.", "Where Ni has a partly filled d or f shell, its levels are less sure, since its starting structures and spins come from semilocal functionals, and a hybrid too can misplace such a shell.", "Only the nearest neighbours are listed, so longer bonds may be left out."], "on DD-RSH-CAM": ["Our DFT code then relaxed the perfect cell and nine of the defect's structures in DD-RSH-CAM, on the same lattice. The perfect cell's atoms hardly moved. The valence-band top is the perfect cell's highest level, moved by DD-RSH-CAM's step from its k-point to the true top, and the gap of 2.5 eV is DD-RSH-CAM's by our DFT code. DD-RSH-CAM's share of exact exchange falls from 100% at short range to 14% at long range, which is the inverse of the crystal's electronic permittivity, and is half way between at 0.4 Å.", "At each structure's end our DFT code searched for a lower electronic state, with the net spin free. The atoms were held in that search, so it can miss a state that is lower only once they have moved. At a charge of +3 it found a state 1.85 eV lower, with a net moment of 0.0 μB, which isn't counted, since a carrier is in a band or a wide orbital there, which gains too much by exchange with itself in so small a cell. At a charge of −3 that search didn't finish.", "With r²SCAN, VASP also relaxed the states that are stable or nearly so in a larger supercell, of 128 atoms whose images lie 15.5 Å apart, and corrected them likewise. That changed their energies by −0.04 eV at +2, +0.05 eV at +1, −0.01 eV at 0, +0.05 eV at −1 and +0.04 eV at −2. DD-RSH-CAM wasn't run in that cell, and its energies at those charges are given the same changes. Any other charge takes the change of the nearest one that was repeated.", "Its levels in DD-RSH-CAM aren't settled, since at a charge of +1 and 0 a carrier has a wide orbital, which in so small a cell gains up to 0.2 eV too much by exchange with itself.", "That puts (+2/0) 2.16 eV and (0/−1) 1.14 eV below HSE06's conduction-band bottom. Not all of that study's levels are settled.", "These further numbers aren't settled. By DD-RSH-CAM's own states, at +3, +2, +1, 0, −1, −2 and −3, (+1/0) lies 0.05 eV above the valence-band top, and (0/−1) lies 0.65 eV above the valence-band top. The energy of so spread a hole depends on the cell. At its one k-point, the perfect crystal's highest filled level lies 0.12 eV below the valence-band top, and the hole gains up to 0.24 eV by exchange with itself."]}, "run_times": ["HSE06 single point, with a search for lower states, in our DFT code, 2 runs (54 atoms): 120 to 1,116 s each on 8 vCPUs (Intel Xeon).", "HSE06 relaxation, with a search for lower states, in our DFT code, 11 runs (54 atoms): 40 to 896 s each on 8 vCPUs (AMD EPYC, Intel Xeon).", "HSE06 band edges of the host in our DFT code (2 atoms): 8 s on 16 vCPUs (AMD EPYC).", "DD-RSH-CAM single point, with a search for lower states, in our DFT code (54 atoms): 97 s on 8 vCPUs (AMD EPYC).", "DD-RSH-CAM relaxation, with a search for lower states, in our DFT code, 10 runs (54 atoms): 124 to 4,622 s each on 8 vCPUs (AMD EPYC, Intel Xeon).", "DD-RSH-CAM band edges of the host in our DFT code (2 atoms): 9 s on 16 vCPUs (AMD EPYC).", "HSE06 single point of a reference in our DFT code, 2 runs (1 atoms): 7 to 94 s each on 8 vCPUs (AMD EPYC).", "r²SCAN single point, with a search for lower states, in our DFT code, 4 runs (54 atoms): 49 to 159 s each on 8 vCPUs (Intel Xeon).", "r²SCAN single point of a reference in our DFT code, 2 runs (1 atoms): 4 s each on 8 vCPUs (AMD EPYC)."]}